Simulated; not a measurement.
{"formula": "Sr2TiO4", "space_group": "I4/mmm", "property": "vacancy", "of": {"defect": "O vacancy", "site": ["O", "4e", 0, 0, 0.1578], "charge": 0}, "method": {"name": "r²SCAN supercell, relaxed in a fixed cell", "program": "dft", "known_error": "In 25 pure metals the vacancy's energy was 0.3 eV from the measured one on average and up to 1.1 eV off, and O's in twelve oxides 0.8 eV and up to 1.9; no alloy or metallic compound was checked, and of magnetic compounds only two oxides, whose O vacancies were 0.3 and 0.9 eV too high."}, "notes": ["It is in a supercell of 63 atoms that repeats every 10.4 Å.", "In the compound the chemical potential of O is at most its element's, and wherever it is lower, the vacancy costs less by as much.", "This functional tends to spread electrons that may really be localised, with a distortion and a deep level, and no starting structure was made to localise one.", "Only the neutral defect was calculated, though in a crystal with a gap a charged one may cost less.", "An element's sites are numbered in the order in which the structure lists them.", "The remaining notes are on the crystal's structure and ground state.", "The gap in r²SCAN is typically 20 to 30% too narrow, by our tests."], "caution": "Some of these results are doubtful; see the notes after them.", "structure": {"cell": {"a": 3.889, "c": 12.586}, "sites": [["Sr", "4e", 0, 0, 0.3547], ["Ti", "2a", 0, 0, 0], ["O", "4c", 0, 0.5, 0], ["O", "4e", 0, 0, 0.1578]], "relaxed_in": "r²SCAN", "starting_structure": "a measured one from the Crystallography Open Database"}, "values": {"formation_energy_with_its_atom_put_in_its_element_eV": 5.51, "the_same_with_no_atom_moved_eV": 6.69, "element_as": "O₂ molecules", "change_of_net_moment_muB": 0.0}, "ground_state": {"method": "r²SCAN", "program": "dft", "energy_above_hull_meV_per_atom": 0, "magnetic_order": "none"}, "notes_on_the_results": {"notes": ["Of the sites that DFT relaxed, the cheapest is O2.", "Relaxing moves the nearest atom, Ti, by 0.16 Å outwards.", "The crystal's gap in r²SCAN is 2.43 eV, and the vacancy leaves 2.0 electrons in the conduction band or near it. Electrons or holes crowd the band of so small a cell, and an estimate of that, 0.63 eV, has been taken off the energy. Even so, the vacancy's energy can lie 0.5 eV from a lone one's.", "A learned potential (PET-OMat) gave DFT its first guesses, and found no other low minimum by pushing the atoms around this vacancy. Also relaxed: O1, 0.15 eV higher (its largest move is O's 0.16 Å and its highest filled level lies about 2.8 eV above the valence band).", "The remaining notes are on the crystal's structure and ground state.", "Learned potentials relaxed some other structures of this formula and put them higher, and DFT didn't calculate them, so one may still be lower."]}, "run_times": {"this_property": ["The learned potential PET-OMat, relaxations of a supercell with a vacancy (62 atoms, 2 defect positions): 30 s on 16 vCPUs (Intel Xeon).", "r²SCAN relaxation in a fixed cell, 5 runs (2×2×2 k-mesh): from 67 s (63 atoms, 4 steps) to 4.2 min (62 atoms, spin-polarised, 6 steps) on 16 vCPUs, summing to 12 min.", "r²SCAN single point, 6 runs (62 atoms): from 32 s (3×3×3 k-mesh) to 68 s (2×2×2 k-mesh, spin-polarised) on 16 vCPUs, summing to 4.5 min.", "r²SCAN single point, 4 runs: from 3 s (7 atoms, 72 k-points) to 94 s (62 atoms, 2×2×2 k-mesh) on 4 vCPUs, summing to 3.1 min.", "Together these used 4.7 vCPU-hours.", "Its runs, timed or not, include those on the perfect crystal, but not any shared ones behind its element's energy."]}}